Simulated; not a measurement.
{"material": "ZrGa on InAlAs₂(001)", "family": "metallic compounds on III–V and II–VI semiconductors", "design": {"semiconductor": "InAlAs2", "face": "(001)", "contact": "ZrGa"}, "name": "ZrGa on InAlAs₂(001)", "semiconductor": "InAlAs2", "semiconductor_face": "(001)", "contact": "ZrGa", "contact_structure": "relaxed from COD 1522708", "contact_space_group": "I4_1/amd", "spin": "none, so any magnetic order is left out", "terminating_element": null, "segregated_element": null, "method": "Periodic cells of alternating semiconductor and contact, each with two interfaces and its own orientation of the contact, which takes the strain. The learned potential PET-MAD chose each cell's endings and arrangement. Our DFT code then relaxed all but the semiconductor's middle in r²SCAN (PAW, 480 eV). A barrier joins r²SCAN's Fermi level to the bulk's HSE06 band edges through the electrostatic potential in that middle, with spin–orbit coupling in the valence edge. It and the interface energy are means of the cell's two interfaces. The interface energy is against the bulk semiconductor and the strained contact, whose strain energy is the learned potential's, at the chemical potentials given, which are in the middle of any range that is left free, and against the pure element for any added atoms. That with no reservoir has each cell at the potentials that favour it least, of those that the two crystals allow with the difference between the two mixed elements held as given. A relaxation has settled once its forces are under 0.12 eV/Å and the next step promises under 0.03 eV, or once they are under 0.35 eV/Å and two steps have gained under 0.03 eV.", "check_against_measurements": {"summary": "This method failed its comparison with measurements on such contacts. Against 47 published barriers of cleanly laid contacts on III–V crystals, nearly all pure metals and two on an antimony-covered face, it was 0.30 eV off (root mean square), and 0.19 eV too low on average. The difference between two contacts on one crystal was 0.22 eV off, which is worse than the 0.17 eV of predicting none, though the difference between two semiconductors under one metal did beat that. These compounds, the ordered alloys and interface energies are unchecked. So these values are this method's, and aren't known to be a real contact's.", "properties": {}}, "notes": ["arsenic's chemical potential is against its layers as r²SCAN relaxed them, which lie much further apart than in grey arsenic", "every interface is clean and at 0 K; the search lets the outer 3 to 4 Å of each crystal mix, which for a reactive metal can take up most or all of the contact, as that may be only 11 Å thick", "the search is short and can miss the lowest arrangement, and the barriers have no image lowering or band bending", "the k-mesh is shifted to leave out the zone's centre, so states at a band's very edge aren't sampled; a negative barrier means that the Fermi level lies in the band, and its size is rough", "VASP supplied the band edges' small steps from the k-mesh to the true extrema, and the spin–orbit shift", "the two mixed elements' chemical potentials differ as the energies of formation of InAs and AlAs do, or as nearly as the contact allows", "InAlAs₂ is an ordered crystal, which stands for the alloy with equal parts"], "caution": "Some of these results are doubtful; see the notes after them.", "electron_barrier_eV": 0.33, "hole_barrier_eV": 1.03, "hse06_band_gap_eV": 1.36, "interface_energy_J_per_m2": -0.55, "interface_energy_with_no_reservoir_J_per_m2": 0.51, "values_are": "means over the cells", "cells_without_a_result": 0, "barrier_standard_error_eV": 0.14, "barrier_standard_error_is": "from the 0.14 eV by which such a contact's cells usually scatter", "chemical_potentials_against_the_elements_eV": {"In": -0.37, "Al": -0.85, "As": -0.37, "Zr": -0.73, "Ga": -0.73}, "cells": [{"contact_face": "(001)", "contact_strains_percent": [-4.0, -4.0], "area_angstrom2": 69.1, "formula": "Al16As37Ga31In16Zr41", "electron_barrier_eV": 0.33, "hole_barrier_eV": 1.03, "interface_energy_J_per_m2": -0.55, "k_mesh": [4, 4, 1], "largest_force_eV_per_angstrom": 0.083, "relaxation_settled": true, "thickest_mixed_layer_angstrom": 2.4, "contact_atoms": 72, "contact_atoms_over_3.6_angstrom_from_the_semiconductors": 51, "structure_from_the_learned_potential": {"lattice_angstrom": [[8.311, 0.0, 0.0], [0.0, 8.311, 0.0], [-0.279, -3.044, 44.252]], "species": ["Ga", "Ga", "Ga", "Ga", "Ga", "Zr", "Zr", "Zr", "Zr", "Zr", "Zr", "Zr", "Zr", "Zr", "Zr", "As", "As", "As", "As", "Ga", "In", "In", "In", "Zr", "In", "As", "As", "As", "As", "Al", "Al", "Al", "Al", "As", "As", "As", "As", "In", "In", "In", "In", "As", "As", "As", "As", "Al", "Al", "Al", "Al", "As", "As", "As", "As", "In", "In", "In", "In", "As", "As", "As", "As", "Al", "Al", "Al", "Al", "As", "As", "As", "As", "In", "In", "In", "In", "As", "As", "As", "As", "Al", "Al", "Al", "Al", "As", "As", "As", "As", "As", "Zr", "Zr", "Zr", "Zr", "Zr", "Zr", "Zr", "Zr", "Zr", "Zr", "Ga", "Ga", "Ga", "Ga", "Ga", "Ga", "Ga", "Ga", "Ga", "Ga", "Zr", "Zr", "Zr", "Zr", "Zr", "Zr", "Zr", "Zr", "Zr", "Zr", "Ga", "Ga", "Ga", "Ga", "Ga", "Ga", "Ga", "Ga", "Ga", "Ga", "Zr", "Zr", "Zr", "Zr", "Zr", "Zr", "Zr", "Zr", "Zr", "Zr", "Ga", "Ga", "Ga", "Ga", "Ga"], "cartesian_positions_angstrom": [[4.022, 3.835, -16.147], [2.354, 7.156, -16.123], [0.681, 2.196, -16.114], [7.364, 5.476, -16.099], [5.673, 0.528, -16.105], [4.858, 6.332, -15.442], [8.168, 7.996, -15.42], [3.179, 1.356, -15.384], [6.507, 3.004, -15.298], [1.542, 4.661, -15.27], [4.056, 3.816, -13.382], [2.346, 7.198, -13.301], [0.69, 2.152, -13.301], [7.286, 5.54, -13.227], [5.691, 0.488, -13.259], [4.769, 6.308, -12.742], [8.199, 8.013, -12.677], [3.207, 1.332, -12.597], [6.507, 3.026, -12.4], [1.523, 4.668, -12.368], [6.27, 6.616, -10.406], [2.26, 2.655, -10.371], [2.212, 6.495, -10.372], [8.013, 4.109, -10.351], [6.123, 1.292, -10.188], [0.019, 2.034, -8.674], [0.1, 6.181, -8.621], [4.159, 2.128, -8.635], [4.235, 6.269, -8.667], [-0.014, -0.044, -7.249], [0.024, 4.128, -7.169], [4.1, 8.313, -7.302], [4.214, 4.216, -7.301], [6.2, 0.014, -5.946], [6.243, 4.159, -5.895], [2.058, -0.004, -5.915], [2.138, 4.148, -5.923], [6.233, 6.233, -4.298], [6.233, 2.078, -4.298], [2.078, 6.233, -4.298], [2.078, 2.078, -4.298], [0.0, 6.233, -2.695], [0.0, 2.078, -2.695], [4.156, 6.233, -2.695], [4.156, 2.078, -2.695], [0.0, 0.0, -1.348], [0.0, 4.156, -1.348], [4.156, 8.311, -1.348], [4.156, 4.156, -1.348], [6.233, 0.0, 0.0], [6.233, 4.156, 0.0], [2.078, 0.0, 0.0], [2.078, 4.156, 0.0], [6.233, 6.233, 1.603], [6.233, 2.078, 1.603], [2.078, 6.233, 1.603], [2.078, 2.078, 1.603], [0.0, 6.233, 3.206], [0.0, 2.078, 3.206], [4.156, 6.233, 3.206], [4.156, 2.078, 3.206], [0.0, 0.0, 4.554], [0.0, 4.156, 4.554], [4.156, 8.311, 4.554], [4.156, 4.156, 4.554], [6.232, -0.008, 5.865], [6.232, 4.15, 5.939], [2.079, -0.011, 5.944], [2.078, 4.153, 5.906], [6.127, 2.02, 7.496], [6.334, 6.277, 7.498], [1.924, 2.093, 7.52], [2.226, 6.204, 7.536], [4.019, 2.296, 9.119], [0.124, 5.984, 9.124], [8.16, 1.828, 9.168], [4.312, 6.452, 9.188], [7.608, 3.948, 10.36], [4.868, 4.314, 10.363], [4.09, 0.296, 10.518], [0.044, 7.987, 10.519], [2.078, 8.266, 12.164], [5.421, 1.56, 12.423], [7.052, 6.654, 12.436], [0.473, 3.297, 12.47], [3.684, 4.918, 12.476], [6.237, 4.11, 13.074], [1.245, 5.786, 13.2], [2.912, 2.43, 13.202], [7.901, 0.824, 13.22], [4.571, 7.388, 13.22], [2.078, 8.265, 15.152], [5.394, 1.602, 15.223], [7.07, 6.616, 15.231], [0.413, 3.294, 15.244], [3.74, 4.926, 15.245], [6.233, 4.109, 15.956], [2.906, 2.434, 15.993], [1.249, 5.787, 15.994], [7.903, 0.79, 16.002], [4.564, 7.43, 16.002], [1.251, 1.611, 17.61], [6.232, 8.267, 17.609], [2.902, 6.612, 17.611], [7.889, 4.942, 17.601], [4.576, 3.279, 17.6], [3.744, 0.789, 18.399], [0.41, 7.434, 18.4], [5.398, 5.772, 18.393], [2.077, 4.112, 18.39], [7.067, 2.451, 18.394], [4.57, 3.283, 20.454], [1.247, 1.62, 20.455], [6.233, 8.27, 20.457], [2.908, 6.607, 20.455], [7.895, 4.944, 20.454], [2.077, 4.115, 21.25], [7.064, 2.454, 21.25], [3.74, 0.791, 21.251], [0.415, 7.438, 21.252], [5.402, 5.776, 21.25], [2.91, 2.452, 22.866], [7.895, 0.789, 22.864], [4.569, 7.438, 22.866], [1.244, 5.775, 22.87], [6.234, 4.114, 22.871], [3.74, 4.945, 23.66], [0.416, 3.281, 23.664], [5.404, 1.619, 23.66], [2.077, 8.27, 23.662], [7.062, 6.608, 23.665], [2.922, 2.453, 25.717], [7.898, 0.789, 25.712], [4.562, 7.439, 25.719], [1.236, 5.777, 25.729], [6.239, 4.115, 25.733], [3.737, 4.953, 26.504], [0.424, 3.266, 26.512], [5.421, 1.611, 26.511], [2.068, 8.278, 26.513], [7.055, 6.622, 26.518]]}, "structure_relaxed_in_r2scan": {"lattice_angstrom": [[8.311, 0.0, 0.0], [0.0, 8.311, 0.0], [-0.269, -3.046, 44.196]], "species": ["Ga", "Ga", "Ga", "Ga", "Ga", "Zr", "Zr", "Zr", "Zr", "Zr", "Zr", "Zr", "Zr", "Zr", "Zr", "As", "As", "As", "As", "Ga", "In", "In", "In", "Zr", "In", "As", "As", "As", "As", "Al", "Al", "Al", "Al", "As", "As", "As", "As", "In", "In", "In", "In", "As", "As", "As", "As", "Al", "Al", "Al", "Al", "As", "As", "As", "As", "In", "In", "In", "In", "As", "As", "As", "As", "Al", "Al", "Al", "Al", "As", "As", "As", "As", "In", "In", "In", "In", "As", "As", "As", "As", "Al", "Al", "Al", "Al", "As", "As", "As", "As", "As", "Zr", "Zr", "Zr", "Zr", "Zr", "Zr", "Zr", "Zr", "Zr", "Zr", "Ga", "Ga", "Ga", "Ga", "Ga", "Ga", "Ga", "Ga", "Ga", "Ga", "Zr", "Zr", "Zr", "Zr", "Zr", "Zr", "Zr", "Zr", "Zr", "Zr", "Ga", "Ga", "Ga", "Ga", "Ga", "Ga", "Ga", "Ga", "Ga", "Ga", "Zr", "Zr", "Zr", "Zr", "Zr", "Zr", "Zr", "Zr", "Zr", "Zr", "Ga", "Ga", "Ga", "Ga", "Ga"], "cartesian_positions_angstrom": [[4.008, 3.832, -16.143], [2.348, 7.143, -16.11], [0.666, 2.197, -16.12], [7.365, 5.461, -16.099], [5.662, 0.53, -16.105], [4.862, 6.331, -15.463], [8.159, 7.988, -15.447], [3.163, 1.35, -15.403], [6.496, 2.996, -15.286], [1.535, 4.649, -15.236], [4.028, 3.803, -13.373], [2.331, 7.202, -13.278], [0.649, 2.119, -13.307], [7.269, 5.518, -13.205], [5.658, 0.46, -13.254], [4.746, 6.286, -12.74], [8.17, 7.995, -12.661], [3.186, 1.322, -12.578], [6.498, 3.007, -12.401], [1.499, 4.646, -12.328], [6.281, 6.7, -10.426], [2.302, 2.73, -10.392], [2.197, 6.529, -10.358], [7.969, 4.162, -10.374], [6.142, 1.323, -10.182], [0.064, 2.057, -8.703], [0.12, 6.18, -8.588], [4.151, 2.127, -8.622], [4.248, 6.25, -8.67], [-0.004, -0.039, -7.267], [0.034, 4.124, -7.178], [4.106, 8.298, -7.308], [4.222, 4.208, -7.303], [6.208, 0.014, -5.935], [6.253, 4.153, -5.882], [2.061, -0.001, -5.906], [2.142, 4.15, -5.906], [6.233, 6.233, -4.298], [6.233, 2.078, -4.298], [2.078, 6.233, -4.298], [2.078, 2.078, -4.298], [0.0, 6.233, -2.695], [0.0, 2.078, -2.695], [4.156, 6.233, -2.695], [4.156, 2.078, -2.695], [0.0, 0.0, -1.348], [0.0, 4.156, -1.348], [4.156, 8.311, -1.348], [4.156, 4.156, -1.348], [6.233, 0.0, 0.0], [6.233, 4.156, 0.0], [2.078, 0.0, 0.0], [2.078, 4.156, 0.0], [6.233, 6.233, 1.603], [6.233, 2.078, 1.603], [2.078, 6.233, 1.603], [2.078, 2.078, 1.603], [0.0, 6.233, 3.206], [0.0, 2.078, 3.206], [4.156, 6.233, 3.206], [4.156, 2.078, 3.206], [0.0, 0.0, 4.554], [0.0, 4.156, 4.554], [4.156, 8.311, 4.554], [4.156, 4.156, 4.554], [6.232, -0.004, 5.861], [6.232, 4.154, 5.944], [2.079, -0.005, 5.938], [2.079, 4.161, 5.901], [6.138, 2.016, 7.504], [6.324, 6.289, 7.508], [1.935, 2.102, 7.523], [2.211, 6.209, 7.544], [4.031, 2.277, 9.113], [0.108, 6.024, 9.123], [8.178, 1.857, 9.151], [4.292, 6.442, 9.176], [7.606, 3.972, 10.371], [4.868, 4.308, 10.373], [4.071, 0.293, 10.551], [0.048, 8.018, 10.556], [2.078, 8.265, 12.184], [5.418, 1.568, 12.402], [7.053, 6.644, 12.42], [0.46, 3.29, 12.466], [3.697, 4.923, 12.476], [6.235, 4.108, 13.112], [1.244, 5.781, 13.215], [2.911, 2.435, 13.217], [7.88, 0.839, 13.263], [4.59, 7.374, 13.265], [2.079, 8.266, 15.128], [5.393, 1.604, 15.234], [7.069, 6.611, 15.241], [0.422, 3.3, 15.264], [3.735, 4.921, 15.267], [6.233, 4.107, 15.986], [2.908, 2.427, 16.025], [1.246, 5.793, 16.024], [7.908, 0.789, 16.031], [4.557, 7.429, 16.035], [1.258, 1.604, 17.633], [6.232, 8.266, 17.63], [2.895, 6.616, 17.636], [7.887, 4.945, 17.623], [4.579, 3.274, 17.622], [3.748, 0.789, 18.415], [0.404, 7.432, 18.415], [5.391, 5.772, 18.403], [2.078, 4.109, 18.394], [7.074, 2.447, 18.403], [4.575, 3.281, 20.468], [1.247, 1.613, 20.467], [6.233, 8.268, 20.475], [2.906, 6.609, 20.469], [7.892, 4.941, 20.466], [2.077, 4.112, 21.24], [7.065, 2.453, 21.244], [3.742, 0.79, 21.246], [0.412, 7.43, 21.248], [5.4, 5.771, 21.246], [2.914, 2.453, 22.848], [7.895, 0.787, 22.842], [4.565, 7.435, 22.845], [1.242, 5.77, 22.857], [6.236, 4.112, 22.858], [3.738, 4.944, 23.618], [0.42, 3.274, 23.623], [5.407, 1.613, 23.621], [2.073, 8.27, 23.612], [7.057, 6.61, 23.62], [2.929, 2.448, 25.688], [7.893, 0.788, 25.673], [4.552, 7.448, 25.689], [1.231, 5.772, 25.712], [6.244, 4.112, 25.717], [3.736, 4.952, 26.449], [0.428, 3.26, 26.459], [5.42, 1.609, 26.461], [2.061, 8.279, 26.458], [7.046, 6.629, 26.46]]}}], "notes_on_the_results": {"notes": ["in cell 1 the two interfaces together are rich in the semiconductor's anions, as the search could choose among a face's endings and add atoms; a real contact with fewer to draw on could have another barrier", "in its cell the two crystals have mixed, so the interface isn't abrupt: the barrier there is that of the mixed layer found, and not of the contact's own crystal and face, and the interface energy includes the heat of that reaction, as far as this thin cell and short search let it go", "the search could add or remove atoms at the chemical potentials given, as if from a reservoir, and the interface energy includes what that gained; had the two crystals been their only source, with pure elements left over or the alloy's proportions shifted, the same cells would give 0.51 J/m², or less if those elements reacted in turn", "along (001) this ordered alloy is a stack of pure planes, and the search tried only three of each face's four endings, so which parent compound's layer meets the contact, and a surplus of up to a plane, may come from that limit or from only a slight preference"]}, "run_times": ["structure search with the learned potential PET-MAD (141 atoms): 767 s on 16 vCPUs (AMD EPYC).", "r²SCAN relaxation in our DFT code (141 atoms): 136 s on 16 vCPUs (AMD EPYC).", "r²SCAN single point in our DFT code (141 atoms): 295 s on 60 vCPUs (AMD EPYC)."]}